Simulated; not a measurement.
{"step": "Al(C2H5)I2* → Al(C2H5)I* + I*", "face": "D0₂₃-ZrAl₃(110)", "about": "Part of a network of reactions for the thermal atomic layer deposition of ZrAl3 on itself. The slab was cut from the crystal at rev-vdW-DF2's lattice (a = 4.007, c = 17.296 Å), and is 8.6 Å thick, with its lowest 57% of atoms held and Al outermost. In rev-vdW-DF2 it had the lowest surface energy of 26 endings of 5 low-index faces that aren't polar, each in its smallest cell, at chemical potentials midway between those of the film's equilibria with its two neighbouring solids. In rev-vdW-DF2's tests of this slab with Cl, CO and an adatom, a finer k-mesh than the energies' moved an energy of adsorption by up to 0.03 eV (1.9%), a wider cell (where the site was the same) by 0.01 eV (0.7%), and more held layers by 0.05 eV (3.6%), where the percentages are of those energies' mean size. The film is taken to be this form of the crystal, though it may grow in another, or be amorphous.", "method": "Plane-wave PAW DFT in our DFT code. rev-vdW-DF2 made the structures and vibrations, from starts that learned potentials proposed, and r²SCAN+rVV10, optB88-vdW and RPBE are single points on those structures. optB88-vdW is close kin to rev-vdW-DF2, so their agreement shows little, and RPBE has no dispersion, so it binds large fragments too weakly. A star marks what is adsorbed. Each fragment is alone in its cell on a clean face, where a film that grows is crowded and rough. Energies are electronic, with no zero-point energy unless they say so. The slab is Al66Zr18, with its lowest 48 atoms held, in a cell of 1.47 nm² by 27.5 Å, with a dipole correction. Its k-mesh is 2×2 shifted for structures and 3×3 shifted for energies, which are extrapolated from a Gaussian smearing of 0.2 eV. Each energy had a search for lower electronic states. rev-vdW-DF2's also tested for a magnet, and the other methods have spin only where it found one. Wavenumbers are with the slab held still, so by the reduced mass the stretch of a bond to one of its atoms is too low, by up to about half where that atom is much the lighter. Reactants and products are each at their lowest found, and apart, from runs that aren't among those timed here. Free molecules and solids were relaxed in rev-vdW-DF2 too, in cells and meshes of their own, and each method has one cutoff for them and the slab. Atoms count as bonded within 1.22 times the sum of their covalent radii plus 0.1 Å, and hollows of different stacking aren't told apart.", "search": "The learned potential PET-MAD began 18 scans and 40 guesses with the bonds half made, and refined the lowest, which it also tried at 24 other places. Another learned potential climbed from 32 copies of the lowest tops. DFT tried 2 of the lowest paths, and a lower one may exist. Moves between sites and conformers are taken to be faster than the step. One calculator jumped between all these structures, which is the likely cause of any warning on its trajectory's energy.", "known_errors": ["Against 15 barriers of small molecules on Ru, Rh, Ir and NiAl, derived from measurements (three are those of functionals that match molecular beams, one of them RPBE), the mean absolute error was 0.41 eV (46% of the mean size) in rev-vdW-DF2, 0.50 (55%) in r²SCAN+rVV10, 0.35 (39%) in optB88-vdW and 0.16 (18%) in RPBE. On average rev-vdW-DF2 put the 7 from the gas 0.56 eV (77%) too low, the 5 splittings on the surface 0.29 eV (31%) too low and the 3 recombinations 0.28 eV (22%) too high. In rev-vdW-DF2, 29 differences between them of over 0.2 eV (0.87 on average) were 58% off, and 86% had the right sign. So rev-vdW-DF2 missed our pass mark (0.2 eV and 25%, with differences under 50% off and 85% right in sign). RPBE met it. Trends between faces are barely tested. No measured case had a halogen, a precursor or a large ligand, or was on Mo or a silicide.", "In all 26 whole reactions that were checked against tabulated enthalpies (of metal halides, carbonyls and RuO₄), all four methods put the way from the gaseous precursor to the film too far uphill, by a mean 1.6 to 1.9 eV a molecule (47% to 57% of the mean size). Their spread doesn't show this error, and how it's shared among the steps is unknown.", "A random 162 steps were searched again on PET-MAD alone, about three times as hard and from another seed. In rev-vdW-DF2 its top was over 0.1 eV lower (about 14% of a typical barrier) in 24, and that much higher in 11. Only 10 of the lower ones were converged saddles that lead to the products, and those were at most 0.5 eV lower.", "As a test of the program alone, VASP made r²SCAN+rVV10 single points on the same structures for 1099 steps of smaller fragments without spin. Its barriers differed from our DFT code's by a mean 0.004 eV (0.6% of their mean size), and by at most 0.03."], "outcome": "The top is a saddle that was converged on DFT's forces, with a negative curvature along its mode. DFT relaxations from its two sides gave the structures before and after it. Those could stop at 0.05 eV/Å, so either may be a shelf and no true minimum.", "top_above_the_reactants_eV": {"rev-vdW-DF2": 0.07, "r²SCAN+rVV10": 0.1, "optB88-vdW": 0.09, "RPBE": 0.07, "range": "0.03 eV, of values near zero (0.03 eV without RPBE)"}, "top_above_the_free_molecule_eV": {"rev-vdW-DF2": -2.12, "r²SCAN+rVV10": -2.18, "optB88-vdW": -2.09, "RPBE": -1.04, "range": "1.14 eV, 61% of their mean size (0.09 eV without RPBE)", "signs": "agree"}, "reaction_energy_eV": {"rev-vdW-DF2": -0.24, "r²SCAN+rVV10": -0.26, "optB88-vdW": -0.22, "RPBE": -0.38, "range": "0.16 eV, 58% of their mean size (0.04 eV without RPBE)", "signs": "agree"}, "rates": {"about": "By transition-state theory, at kT/h over the highest in free energy of the top and the two sides, with no tunnelling, diffusion or count of equivalent paths. Where two fragments meet, a constant is per site, and is to be multiplied by both coverages. The adsorbate's atoms vibrate harmonically on a rigid slab, with imaginary modes and those under 50 cm⁻¹ raised to that, which understates the entropy of what is loosely bound.", "°C": [200, 300, 400], "forward": {"rev-vdW-DF2_zero_point_change_to_the_top_eV": -0.01, "rev-vdW-DF2_prefactor_over_the_top_at_300_°C_per_s": "3.5e+12", "log10_rate_constant_per_s": {"rev-vdW-DF2": [11.8, 12.0, 12.1], "r²SCAN+rVV10": [11.6, 11.7, 11.9], "optB88-vdW": [11.7, 11.9, 12.0], "RPBE": [11.8, 12.0, 12.1], "range": [0.2, 0.3, 0.2], "range_without_RPBE": [0.2, 0.3, 0.2]}}, "backward": {"rev-vdW-DF2_zero_point_change_to_the_top_eV": -0.01, "rev-vdW-DF2_prefactor_over_the_top_at_300_°C_per_s": "1.5e+12", "log10_rate_constant_per_s": {"rev-vdW-DF2": [8.8, 9.4, 9.8], "r²SCAN+rVV10": [8.4, 9.1, 9.5], "optB88-vdW": [9.0, 9.6, 10.0], "RPBE": [7.4, 8.3, 8.8], "range": [1.6, 1.3, 1.2], "range_without_RPBE": [0.6, 0.5, 0.5]}}, "from_the_gas": {"about": "Of an ideal gas that is trapped at every collision, and then either leaves or takes this step, on 15 sites a nm².", "collisions_per_site_and_s_at_10_Pa": [4600.0, 4200.0, 3800.0], "log10_chance_per_collision": {"rev-vdW-DF2": [0.0, 0.0, 0.0], "r²SCAN+rVV10": [0.0, 0.0, 0.0], "optB88-vdW": [0.0, 0.0, 0.0], "RPBE": [0.0, 0.0, 0.0], "range": [0.0, 0.0, 0.0], "range_without_RPBE": [0.0, 0.0, 0.0]}}}, "in_rev-vdW-DF2": {"apart": {"Al(C2H5)I2*": "Al to 4 Al and 1 Zr; I to 1 Al (×2)", "Al(C2H5)I*": "Al to 4 Al and 1 Zr; I to 1 Al", "I*": "I to 2 Al"}, "along_the_path": {"before": {"eV_against_the_top_on_the_structures_mesh": -0.07, "parting_Al1–I9_Å": 2.88, "bonded": "Al to 4 Al and 1 Zr; I to 1 Al (×2)"}, "top": {"eV_against_the_top_on_the_structures_mesh": 0.0, "parting_Al1–I9_Å": 3.32, "bonded": "Al to 4 Al and 1 Zr; I to 2 Al; I to 1 Al"}, "after": {"eV_against_the_top_on_the_structures_mesh": 0.0, "parting_Al1–I9_Å": 3.58, "bonded": "Al to 4 Al and 1 Zr; I to 2 Al; I to 1 Al"}}, "at_the_top": {"bonds_to_the_slab_Å": {"Al1–Zr(s)": [2.82], "Al1–Al(s)": [2.92, 2.97, 3.08, 3.14], "I9–Al(s)": [2.78, 3.04], "I10–Al(s)": [2.71]}, "own_bonds_Å": {"Al1–C2": 1.99, "C2–C5": 1.53, "Al1–I10": 2.92}, "bader_charge_e": -1.11, "bader_charges_e": {"Al1": 0.97, "C2": -0.66, "C5": 0.02, "I9": -0.66, "I10": -0.71}, "work_function_eV": {"clean": 4.21, "with_it": 4.42}, "d_band_centre_of_the_bonded_atoms_when_clean_eV": 1.24, "largest_move_of_a_slab_atom_Å": 0.1, "wavenumbers_cm-1": "17i 18 27 42 50 75 76 96 105 130 163 180 230 256 570 603 892 928 974 1154 1203 1356 1385 1432 1448 2897 2909 2955 2970 2978", "structure_Å": "Al1 0.00 0.00 1.36; C2 -0.24 -1.20 2.93; H3 0.39 -2.09 2.77; H4 0.17 -0.69 3.82; C5 -1.70 -1.61 3.16; H6 -1.80 -2.30 4.02; H7 -2.34 -0.74 3.37; H8 -2.12 -2.13 2.28; I9 3.17 0.34 2.28; I10 -0.41 2.53 2.75; Zr(s) -0.19 0.03 -1.45; Al(s) -0.74 2.51 0.06; Al(s) -2.71 0.48 -0.02; Al(s) 2.43 -0.56 -0.25; Al(s) 0.40 -2.61 -0.33; Al(s) 4.40 1.49 -0.25"}}, "notes": ["No barrier was sought between the gas and its adsorbed state."], "run_times": ["a search for a fragment's poses with the learned potential PET-MAD (94 atoms): 693 s on 16 vCPUs (AMD EPYC).", "a search for a step's saddles with the learned potential PET-MAD (94 atoms): 1,245 s on 16 vCPUs (Intel Xeon).", "rev-vdW-DF2 search for a saddle and its ends in our DFT code, with the learned potential PET-MAD choosing the steps, 2 runs (94 atoms): 237 to 446 s each on 16 vCPUs (AMD EPYC, Intel Xeon).", "rev-vdW-DF2 relaxation of a slab in our DFT code (84 atoms): 34 s on 16 vCPUs (Intel Xeon).", "rev-vdW-DF2 single point on a slab in our DFT code, with a search for lower electronic states, 3 runs (84 to 94 atoms): 20 to 529 s each on 16 vCPUs (AMD EPYC, Intel Xeon).", "r²SCAN+rVV10 single point on a slab in our DFT code, with a search for lower electronic states, 2 runs (84 to 94 atoms): 112 to 165 s each on 16 vCPUs (AMD EPYC).", "optB88-vdW single point on a slab in our DFT code, with a search for lower electronic states, 2 runs (84 to 94 atoms): 71 to 93 s each on 16 vCPUs (AMD EPYC, Intel Xeon).", "RPBE single point on a slab in our DFT code, with a search for lower electronic states, 2 runs (84 to 94 atoms): 30 to 38 s each on 16 vCPUs (AMD EPYC).", "searches for saddles and their ends with a learned potential, and not DFT (94 atoms): 20 s on one shared H100.", "rev-vdW-DF2 force constants of an adsorbate by finite differences in our DFT code, 2 runs (94 atoms): 540 to 751 s each on 16 vCPUs (AMD EPYC, Intel Xeon)."]}